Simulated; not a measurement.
{"series": "Zn(hfac)* (hfac is hexafluoroacetylacetonate, C5HO2F6), on the clean faces of conductors", "what_changes": "the face", "about": "These values are gathered from the members' own records, and the series may have further members that aren't given here. A pair of members is compared in the methods that have both. The methods disagree on it if two put it in opposite orders, each by more than any stated margin, and it's otherwise too close to tell if one is within that margin. Signs are counted likewise. A percentage is null where the mean size is within the margin. Agreement between methods doesn't show that they're right.", "quantities": [{"quantity": "the energy of Zn(solid) + 2 H2O(g) + 5 CH4(g) + 6 HF(g) → Zn(hfac)* + 14.5 H2(g), in eV", "methods_and_checks": ["Plane-wave PAW DFT. rev-vdW-DF2 made the structures and vibrations, from starts that learned potentials proposed, and r²SCAN+rVV10, optB88-vdW and RPBE are single points on those structures. optB88-vdW is close kin to rev-vdW-DF2, so their agreement shows little, and RPBE has no dispersion, so it binds large fragments too weakly. A star marks what is adsorbed. Each fragment is alone in its cell on a clean face, where a film that grows is crowded and rough. Energies are electronic, with no zero-point energy unless they say so. Against 9 binding energies of H, O and small molecules on Ru, Rh and Ir, derived from measurements, the mean absolute error was 0.33 eV (29% of the mean size) in rev-vdW-DF2, 0.49 (43%) in r²SCAN+rVV10, 0.33 (29%) in optB88-vdW and 0.29 (25%) in RPBE. In rev-vdW-DF2, all of them were too strong. RPBE's error is mostly that of NH₃ and two alkanes, which it binds too weakly or not at all. In rev-vdW-DF2, 7 differences between them of over 0.2 eV (0.61 on average) were 25% off, and 100% had the right sign. So rev-vdW-DF2 missed our pass mark (0.2 eV and 25%, with differences under 50% off and 85% right in sign). Trends between faces are barely tested. No measured case had a halogen, a precursor or a large ligand, or was on Mo or a compound. In all 26 whole reactions that were checked against tabulated enthalpies (of metal halides, carbonyls and RuO₄), all four methods put the way from the gaseous precursor to the film too far uphill, by a mean 1.6 to 1.9 eV a molecule (47% to 57% of the mean size). Their spread doesn't show this error, and how it's shared among the steps is unknown."], "members": [{"member": "Cu(111)", "rev-vdW-DF2": 8.57, "r²SCAN+rVV10": 9.13, "optB88-vdW": 8.18, "RPBE": 10.54}, {"member": "Ir(111)", "rev-vdW-DF2": 7.59, "r²SCAN+rVV10": 7.82, "optB88-vdW": 7.27, "RPBE": 11.01}, {"member": "Rh(111)", "rev-vdW-DF2": 7.65, "r²SCAN+rVV10": 7.84, "optB88-vdW": 7.31, "RPBE": 11.34}, {"member": "Ru(0001)", "note": "In DFT 1 of its 4 starts didn't stay whole, and the lowest of those became Zn* + hfac*, so this minimum may be a high and short-lived one, whose energy is no guide to how strongly the face binds it.", "rev-vdW-DF2": 7.22, "r²SCAN+rVV10": 7.49, "optB88-vdW": 6.93, "RPBE": 11.01}], "agreement": {"margin": 0.05, "all methods but RPBE": {"on_each_member's_sign": {"agree": 4, "disagree": 0}, "on_each_pair's_order": {"agree": 5, "disagree": 0, "too_close_to_tell": 1}}, "all methods": {"on_each_member's_sign": {"agree": 4, "disagree": 0}, "on_each_pair's_order": {"agree": 1, "disagree": 3, "too_close_to_tell": 2}}, "r²SCAN+rVV10 against rev-vdW-DF2": {"on_each_member's_sign": {"agree": 4, "disagree": 0}, "on_each_pair's_order": {"agree": 5, "disagree": 0, "too_close_to_tell": 1}, "mean_difference": 0.313, "mean_absolute_difference_as_percent_of_the_mean_size": 4.0, "mean_absolute_difference_in_changes_between_members_as_percent_of_their_mean_size": 28.0}, "optB88-vdW against rev-vdW-DF2": {"on_each_member's_sign": {"agree": 4, "disagree": 0}, "on_each_pair's_order": {"agree": 5, "disagree": 0, "too_close_to_tell": 1}, "mean_difference": -0.335, "mean_absolute_difference_as_percent_of_the_mean_size": 4.3, "mean_absolute_difference_in_changes_between_members_as_percent_of_their_mean_size": 7.8}, "RPBE against rev-vdW-DF2": {"on_each_member's_sign": {"agree": 4, "disagree": 0}, "on_each_pair's_order": {"agree": 2, "disagree": 3, "too_close_to_tell": 1}, "mean_difference": 3.22, "mean_absolute_difference_as_percent_of_the_mean_size": 41.5, "mean_absolute_difference_in_changes_between_members_as_percent_of_their_mean_size": 139.4}}}]}